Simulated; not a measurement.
{"formula": "Na3MnCr2Te6", "space_group": "C2/m", "property": "magnetic ground state among collinear orders", "method": {"name": "r²SCAN+rVV10", "program": "dft", "known_error": "On metals of V to Ni other than oxides and halides in our tests, it told rightly whether a magnet has a net moment or is an antiferromagnet in 82 of 96, made strong magnets' net moments 14% too large on average, and gave moments to 13 of 22 that have no magnetic order. Its competing phases and elements may have used any of our builds. Put on one zero, their energies agreed within 0.13 meV per atom in nine of ten, but about one magnetic run in fifty ended in another state."}, "notes": ["The moments are spins alone, and a site's is that within a sphere whose radius is about 0.4 of its atom's shortest bond.", "A label such as Te1 counts that element's sites, in the structure's order.", "The values with spin–orbit coupling rest on a further run, with no atom moved and the spins started along c. All the others leave it out.", "The polarisation is averaged over about 0.1 eV.", "Moments that are too large can reverse the polarisation's sign, as they do in iron.", "In our tests, without rVV10, r²SCAN made most magnetic metals' net moments too large, a few by over half. A weak moment can be several times too large, and even a large one may not be real."], "caution": "Some of these results are doubtful; see the notes after them.", "structure": {"cell": {"a": 7.02, "b": 12.166, "c": 7.715, "beta": 107.86}, "sites": [["Na", "2a", 0, 0, 0], ["Na", "4g", 0, 0.3366, 0], ["Mn", "2d", 0, 0.5, 0.5], ["Cr", "4h", 0, 0.1666, 0.5], ["Te", "4i", 0.2268, 0, 0.7069], ["Te", "8j", 0.2388, 0.3299, 0.7056]], "relaxed_in": "r²SCAN+rVV10", "starting_structure": "a calculated one from the Alexandria database"}, "values": {"magnetic_order": "ferromagnetic", "kind_of_order_is_decided_in_this_method": true, "net_moment_μB_per_formula_unit": 10.01, "magnetisation_T": 0.37, "site_moments_μB": {"Mn": 4.2, "Cr": 3.21, "Te1": -0.13, "Te2": -0.14}, "spin_polarisation_at_fermi_level_percent": 92, "with_spin_orbit": {"sizes_of_spin_moments_μB": {"Mn": 4.22, "Cr": 3.22}, "net_spin_moment_μB_per_formula_unit": 10.19}, "without_it_on_the_same_k_points": {"sizes_of_spin_moments_μB": {"Mn": 4.2, "Cr": 3.22}, "net_spin_moment_μB_per_formula_unit": 10.04}, "list_of_orders": [{"order": "parallel spins", "energy_meV_per_magnetic_atom": 0}, {"order": "spins opposed in none of the Cr–Mn pairs at 4.05 Å, none of the Cr–Cr pairs at 4.05 Å and half of the Cr–Mn pairs at 7.70 Å", "energy_meV_per_magnetic_atom": 5.1}, {"order": "spins opposed in none of the Cr–Mn pairs at 4.05 Å, none of the Cr–Cr pairs at 4.05 Å and all of the Cr–Mn pairs at 7.70 Å", "energy_meV_per_magnetic_atom": 10.6}, {"order": "Cr opposed to Mn (spins opposed in all of the Cr–Mn pairs at 4.05 Å, none of the Cr–Cr pairs at 4.05 Å and all of the Cr–Mn pairs at 7.70 Å)", "energy_meV_per_magnetic_atom": 47}]}, "ground_state": {"method": "r²SCAN+rVV10", "program": "dft", "energy_above_hull_meV_per_atom": 24}, "notes_on_the_results": {"notes": ["By their coarse meshes of k-points, the list's energies can be several meV off.", "This is the lowest state found from 13 collinear starts. The list's distances and energies, per Mn or Cr atom, are from rougher runs with fewer k-points, on the structure relaxed from parallel spins. With the full k-points, and relaxed only where that promised a gain, the best other state of short period (spins opposed in none of the Cr–Mn pairs at 4.05 Å, none of Cr–Cr at 4.05 Å and all of Cr–Mn at 7.70 Å) lies 10.6 meV per Mn or Cr atom higher. An order that turns over less often, as with two layers up and two down, or unevenly, as with one spin in four, lies closer to parallel spins, at +5.2 meV per Mn or Cr atom with the full k-points, but isn't counted as the best other state. The list leaves out further states, from +47 up.", "The minority spin has a gap of 1.32 eV, with the Fermi level within 0.05 eV of its lower edge."]}}